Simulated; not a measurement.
{"formula": "C12H18Cl3NO2Si2Ti", "space_group": "P-1", "property": "relaxed structure and formation energy", "method": {"name": "r²SCAN+rVV10", "program": "dft", "known_error": "On molecular and organic crystals with hydrogen in our tests, none with a Hubbard U, it put 14 formation energies 0.1 eV per atom below their measured enthalpies, and made volumes 5% too small, on average. Its competing phases and elements may have used any of our builds. Put on one zero, their energies agreed within 0.13 meV per atom in nine of ten, but about one magnetic run in fifty ended in another state."}, "notes": ["The hull is built from a list of measured and predicted phases of these elements, in the same method. Most of those were relaxed by a learned potential and then loosely by DFT, which in a few left the potential's cell as it was.", "In our tests the cohesive energies of 22 transition metals missed by 0.4 eV per atom on average, and a compound carries its elements' errors in proportion.", "The formation energy leaves out zero-point energy, which matters with so much hydrogen.", "The cohesive energy is relative to free atoms, and not to free molecules.", "An organic compound can lie far above the hull and still keep, since its bonds change only over high barriers.", "The groups are judged by their atoms' distances, and leave out bonds to metals.", "A label such as H1 counts that element's sites, in the structure's order.", "Our list of phases has no other structure of this formula, so none was compared.", "In a crystal of molecules, the gap in r²SCAN+rVV10 was typically 35 to 45% narrower than by G₀W₀ in our tests."], "values": {"formation_energy_eV_per_atom": -0.393, "energy_above_hull_meV_per_atom": 261, "cohesive_energy_eV_per_atom": 4.59, "band_gap_eV": 2.1, "gap_is_direct": true, "least_direct_gap_eV": 2.1, "density_g_per_cm3": 1.54, "volume_Å3_per_atom": 11.56, "magnetic_order": "none", "covalent_groups_of_non_metals_per_formula_unit": {"C12H18NO2Si2": 1}, "dimensions_of_bonding": 0, "is_polar": false, "nearest_neighbours_Å": {"H–C": 1.08, "C–O": 1.35, "C–C": 1.36, "N–Si": 1.77, "N–Ti": 1.84, "Ti–Cl": 2.21}, "neighbours": {"N": "2 Si at 1.77 and 1.78 Å and 1 Ti at 1.84 Å", "H1, H2, H3, H4, H5, H6, H7, H8, H9, H10, H11, H12, H13, H14, H15, H16, H17 and H18": "1 C at 1.08 to 1.09 Å", "Ti": "1 N at 1.84 Å and 3 Cl (1 at 2.21, 1 at 2.23 and 1 at 2.25 Å) [TiNCl₃, with angles of 98 to 121°]", "Si1 and Si2": "1 N at 1.77 to 1.78 Å and 3 C at 1.85 to 1.88 Å [SiNC₃ tetrahedron, angles 103 to 115°]", "C1, C5, C11 and C12": "1 H at 1.08 Å and 2 C at 1.36 to 1.42 Å (C–C–C 106 to 108°)", "C2 and C7": "1 C at 1.37 to 1.38 Å, 1 O at 1.38 to 1.39 Å (C–C–O 107 to 108°) and 1 Si at 1.86 to 1.88 Å", "C3, C4, C9 and C10": "3 H at 1.09 Å and 1 Si at 1.85 to 1.86 Å", "C6 and C8": "1 H at 1.08 Å, 1 O at 1.35 to 1.36 Å and 1 C at 1.36 Å (O–C–C 111°)", "O1 and O2": "2 C at 1.35 to 1.39 Å (108° apart)", "Cl1, Cl2 and Cl3": "1 Ti at 2.21 to 2.25 Å"}, "shortest_distances_of_other_pairs_Å": {"Ti–Si": 2.93, "Si–Si": 3.12}, "lowest_mixture_of_other_formulas": [{"formula": "CH4", "space_group": "I-43m", "share_of_atoms": 0.566, "formation_energy_eV_per_atom": -0.258, "structure_is_from": "the Materials Project"}, {"formula": "C", "share_of_atoms": 0.186}, {"formula": "Ti6CCl14", "space_group": "Cmce", "share_of_atoms": 0.09, "formation_energy_eV_per_atom": -1.951, "structure_is_from": "the Materials Project"}, {"formula": "SiO2", "space_group": "P3_221", "share_of_atoms": 0.064, "formation_energy_eV_per_atom": -3.055, "structure_is_from": "the Materials Project"}, {"formula": "Si2ON2", "space_group": "Cmc2_1", "share_of_atoms": 0.043, "formation_energy_eV_per_atom": -1.873, "structure_is_from": "the Materials Project"}, {"formula": "SiNCl", "space_group": "Pca2_1", "share_of_atoms": 0.026, "formation_energy_eV_per_atom": -1.423, "structure_is_from": "Alexandria"}, {"formula": "SiCH2Cl2", "space_group": "P-1", "share_of_atoms": 0.026, "formation_energy_eV_per_atom": -0.797}], "energy_above_that_mixture_meV_per_atom": 261}, "structure": {"cell": {"a": 6.595, "b": 9.376, "c": 14.85, "alpha": 98.07, "beta": 90.27, "gamma": 97.13}, "sites": [["N", "2i", 0.1766, 0.2176, 0.2725], ["H", "2i", 0.0247, 0.3625, 0.4902], ["H", "2i", 0.0429, 0.3948, 0.9364], ["H", "2i", 0.1749, 0.7833, 0.5216], ["H", "2i", 0.1076, 0.0202, 0.94], ["H", "2i", 0.1549, 0.0728, 0.8319], ["H", "2i", 0.1674, 0.8111, 0.3584], ["H", "2i", 0.1722, 0.3824, 0.6864], ["H", "2i", 0.1466, 0.6655, 0.6046], ["H", "2i", 0.21, 0.9007, 0.8545], ["H", "2i", 0.2724, 0.8716, 0.1961], ["H", "2i", 0.2983, 0.0783, 0.4996], ["H", "2i", 0.3807, 0.9254, 0.0958], ["H", "2i", 0.437, 0.0669, 0.3974], ["H", "2i", 0.4289, 0.2369, 0.4647], ["H", "2i", 0.4777, 0.2137, 0.7021], ["H", "2i", 0.4533, 0.3847, 0.9151], ["H", "2i", 0.4842, 0.0091, 0.203], ["H", "2i", 0.4377, 0.7625, 0.9511], ["Ti", "2i", 0.3353, 0.3885, 0.2573], ["Si", "2i", 0.1048, 0.157, 0.3776], ["Si", "2i", 0.1606, 0.1013, 0.1676], ["C", "2i", 0.0154, 0.8363, 0.3458], ["C", "2i", 0.0413, 0.0273, 0.6496], ["C", "2i", 0.0628, 0.7199, 0.5589], ["C", "2i", 0.1032, 0.9808, 0.8671], ["C", "2i", 0.1616, 0.2656, 0.6774], ["C", "2i", 0.1519, 0.3482, 0.9741], ["C", "2i", 0.2392, 0.2286, 0.0834], ["C", "2i", 0.317, 0.1855, 0.6857], ["C", "2i", 0.3423, 0.9648, 0.1657], ["C", "2i", 0.3394, 0.1325, 0.4405], ["C", "2i", 0.3558, 0.3407, 0.9652], ["C", "2i", 0.4116, 0.2637, 0.0349], ["O", "2i", 0.0775, 0.2807, 0.0435], ["O", "2i", 0.2488, 0.0415, 0.6691], ["Cl", "2i", 0.2083, 0.5547, 0.1857], ["Cl", "2i", 0.3417, 0.6506, 0.7691], ["Cl", "2i", 0.3631, 0.5117, 0.3962]], "relaxed_in": "r²SCAN+rVV10", "before_relaxation": {"source": "a measured one from the Crystallography Open Database", "space_group": "P-1", "cell": {"a": 6.821, "b": 9.382, "c": 15.052, "alpha": 97.85, "beta": 90.93, "gamma": 96.93}, "sites": [["N", "2i", 0.1859, 0.2225, 0.2677], ["H", "2i", 0.0144, 0.3802, 0.445], ["H", "2i", 0.0958, 0.4063, 0.9331], ["H", "2i", 0.0972, 0.7548, 0.5139], ["H", "2i", 0.1111, 0.0222, 0.9257], ["H", "2i", 0.1486, 0.0326, 0.822], ["H", "2i", 0.1563, 0.8179, 0.3507], ["H", "2i", 0.1603, 0.3623, 0.6866], ["H", "2i", 0.171, 0.7167, 0.6084], ["H", "2i", 0.1837, 0.8884, 0.8627], ["H", "2i", 0.2871, 0.9021, 0.2036], ["H", "2i", 0.3019, 0.1013, 0.4924], ["H", "2i", 0.3224, 0.9125, 0.0997], ["H", "2i", 0.4165, 0.0729, 0.4009], ["H", "2i", 0.4199, 0.2345, 0.4519], ["H", "2i", 0.4285, 0.2191, 0.6971], ["H", "2i", 0.4463, 0.3743, 0.9212], ["H", "2i", 0.4617, 0.015, 0.1751], ["H", "2i", 0.474, 0.7722, 0.9539], ["Ti", "2i", 0.3381, 0.3937, 0.2569], ["Si", "2i", 0.1135, 0.1614, 0.3719], ["Si", "2i", 0.1562, 0.107, 0.1631], ["C", "2i", 0.0264, 0.8416, 0.3421], ["C", "2i", 0.0284, 0.0225, 0.6531], ["C", "2i", 0.055, 0.7183, 0.5694], ["C", "2i", 0.1019, 0.9678, 0.8651], ["C", "2i", 0.1504, 0.2594, 0.6785], ["C", "2i", 0.165, 0.3537, 0.9702], ["C", "2i", 0.2335, 0.2279, 0.078], ["C", "2i", 0.2946, 0.18, 0.6838], ["C", "2i", 0.3269, 0.9678, 0.16], ["C", "2i", 0.3397, 0.14, 0.437], ["C", "2i", 0.358, 0.3385, 0.9634], ["C", "2i", 0.401, 0.2568, 0.0332], ["O", "2i", 0.0811, 0.2845, 0.037], ["O", "2i", 0.231, 0.0352, 0.6682], ["Cl", "2i", 0.2107, 0.5547, 0.1844], ["Cl", "2i", 0.3524, 0.6423, 0.7723], ["Cl", "2i", 0.3688, 0.5142, 0.3935]]}}, "measured": ["Measured at 173 K: a = 6.821 Å, b = 9.382 Å, c = 15.052 Å, α = 97.85°, β = 90.93° and γ = 96.93° (Evans et al., Dalton transactions, 2007; COD 7005702). The relaxed volume is 4.7% smaller. In the measured cell, the relaxed fractional coordinates put every atom but H within 0.17 Å of its measured place, and every H within 0.73 Å. A measured place of H is often rough, above all where it was found with X-rays, which hardly see H and put it too near the atom that it is bonded to."], "notes_on_the_results": {"notes": ["DFT reaches this structure both by itself and after a learned potential has taken the relaxation's first steps. No distortion of lower symmetry was looked for, except any that an order of spins or orbitals brings, so the crystal may be unstable against one.", "The strongest bonds, judged by their lengths, form separate TiSi₂C₁₂O₂NH₁₈Cl₃ groups, and the shortest contact between those is H–H at 2.30 Å. Between atoms other than H it is C–C at 3.36 Å.", "The formation energy is relative to N₂ molecules, H₂ molecules, ω-Ti (lower in r²SCAN+rVV10 than its usual form), diamond Si, graphite, O₂ molecules and Cl₂ molecules.", "No moments survive from a start with parallel spins.", "The band gap is direct, at Γ. The conduction bands are as low at the zone-boundary point k = (0, 0.5, −0.5), to within 0.01 eV. Here k is in the reciprocal axes of the conventional cell."]}, "run_times": {"relaxation_and_ground_state": ["The learned potential PET-MAD, first guess at the structure, which DFT may not use (78 atoms): 60 s on 4 vCPUs (AMD EPYC).", "r²SCAN+rVV10 single point, 2 runs (78 atoms, 12 k-points, spin-polarised): 11 to 15 s each on 16 vCPUs (AMD EPYC).", "r²SCAN+rVV10 relaxation, 4 runs (78 atoms): from 9 s (12 k-points, 2 steps) to 72 s (8 k-points, 13 steps) on 16 vCPUs, summing to 3.6 min.", "r²SCAN+rVV10 single point with band energies, 2 runs (78 atoms, 12 k-points): 57 s (bands at 62 k-points) and 68 s (bands at 44 k-points) on 16 vCPUs (Intel Xeon).", "Together these used 1.7 vCPU-hours."]}}